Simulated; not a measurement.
{"formula": "TeSeO4", "space_group": "Cc", "property": "point defect", "of": {"defect": "O vacancy", "site": ["O", "4a", 0.4988, 0.2544, 0.8238]}, "method": {"name": "HSE06 supercell at one k-point, with the atoms held where r²SCAN left them after a search in PBEsol, and corrected for its size", "program": "VASP 6.6.1, with our DFT code for the band gap and the permittivities, and pydefect 0.10.1 for the correction", "known_error": "Seven anion vacancies' levels were 0.5 eV from measured ones on average."}, "notes": ["Only the nearest neighbours are listed, so longer bonds may be left out.", "The remaining notes are on the crystal's structure and ground state.", "The gap in r²SCAN is typically 20 to 30% too narrow, by our tests.", "With spin–orbit coupling a gap in r²SCAN is usually too narrow, so it needn't be nearer the real one than the gap without."], "caution": "Some of these results are doubtful; see the notes after them.", "values": {"host_band_gap_eV": 4.19, "stable_charges": [2, 1, 0, -1, -2], "transition_levels": [{"charges": "+2/+1", "above_valence_band_eV": 1.62, "below_conduction_band_eV": 2.57}, {"charges": "+1/0", "above_valence_band_eV": 1.76, "below_conduction_band_eV": 2.43}, {"charges": "0/-1", "above_valence_band_eV": 3.11, "below_conduction_band_eV": 1.08}, {"charges": "-1/-2", "above_valence_band_eV": 3.61, "below_conduction_band_eV": 0.58}]}, "structure": {"cell": {"a": 8.078, "b": 12.558, "c": 4.462, "beta": 123.4}, "sites": [["Te", "4a", 0, 0.1107, 0], ["Se", "4a", 0.0014, 0.3777, 0.2583], ["O", "4a", 0.1881, 0.3902, 0.1809], ["O", "4a", 0.3146, 0.1068, 0.3123], ["O", "4a", 0.498, 0.4528, 0.885], ["O", "4a", 0.4988, 0.2544, 0.8238]], "relaxed_in": "r²SCAN", "starting_structure": "a measured one from the Crystallography Open Database"}, "ground_state": {"method": "r²SCAN", "program": "our DFT code", "energy_above_hull_meV_per_atom": 0, "magnetic_order": "none"}, "notes_on_the_results": {"notes": ["Charges from +2 to −2 were calculated, in a supercell of 60 atoms whose images lie 9.8 Å apart. There, at one mean-value k-point, away from Γ, VASP relaxed eleven defect structures with PBEsol, and then, with r²SCAN, the best at each charge that the defect held. A relaxation stops, often at its first step in the second functional, once it is predicted to gain under 4 meV more in the first or 8 meV in the second, and that gain is counted. One that runs out of steps may have up to 50 meV left. The size correction (after Kumagai and Oba) uses a static permittivity taken as 7 to 165 by axis. In our DFT code's perturbation theory with r²SCAN a polar vibration is too near zero in frequency to fix the permittivity, and that vibration is taken as real and very soft. Of three sites it is on the one that is lowest at a charge of +2, by 0.08 and 0.34 eV in PBEsol. Its other charges were started only there, and on another site its levels may differ. Of the eight sites that O has, only three were calculated.", "VASP then ran HSE06 on five of the defect's structures and on the perfect cell, with the atoms held. Those are the states that were stable in r²SCAN or might become so, and the hybrid hasn't tested any other charge. The valence-band top is the perfect cell's highest level, moved by r²SCAN's step from its k-point to the true top, and the gap of 4.2 eV is HSE06's by our DFT code. These values leave out spin–orbit coupling, which narrows the ground state's gap by 0.13 eV.", "As the Fermi level rises through the gap, the defect's charge goes from +2 to +1, then 0, then −1, then −2. (+2/+1) lies 1.62 eV above the valence-band top and 2.57 eV below the conduction-band bottom. (+1/0) lies 1.76 eV above the valence-band top and 2.43 eV below the conduction-band bottom. (0/−1) lies 3.11 eV above the valence-band top and 1.08 eV below the conduction-band bottom. (−1/−2) lies 3.61 eV above the valence-band top and 0.58 eV below the conduction-band bottom.", "Counting from the valence-band top, the study from r²SCAN's energies, in the same gap, has (+2/+1) at 1.56 eV; (+1/0) at 1.72 eV; (0/−1) at 2.86 eV; (−1/−2) at 3.59 eV.", "At a charge of +2, one O atom nearby moves 1.0 Å towards the site, and then has 2 Se at 1.84 to 1.88 Å, while 3 other O atoms move 0.5 to 0.9 Å. At a charge of +1, with one unpaired electron and 52% of the atoms' spin on one Se, its nearest Se (at first 1.69 Å away) moves about 0.05 Å inwards. At a charge of 0, its nearest Se (at first 1.69 Å away) moves about 0.4 Å inwards. At a charge of −1, with one unpaired electron and 62% of the atoms' spin on one Se, its nearest Se (at first 1.69 Å away) moves about 0.7 Å inwards. At a charge of −2, its nearest Se (at first 1.69 Å away) moves about 0.65 Å outwards.", "At a charge of +2, HSE06 leaves a force of 0.8 eV/Å, net of any in the perfect cell, on an atom, so that state might gain up to some tenths of an eV by relaxing.", "The charge +1 is stable by only 0.07 eV, which is within this method's error, so it may not be stable at all. In the study in r²SCAN, the last electron at a charge of −2 is bound hardly more deeply, if at all, than one that traps itself in the perfect crystal, which gains 0.74 eV with its self-interaction avoided. So it may belong or pass to the host, and that charge may not be stable. HSE06 often makes so wide a gap too narrow, by a few tenths of an eV or, in the widest, by over 2 eV, so levels may lie further from one edge or both than is given, and one just inside the true gap may be missed.", "The remaining notes are on the crystal's structure and ground state.", "The crystal's structure is within 0.1 Å of space group Ima2.", "The crystal's relaxation began in space group P1 with 12 atoms in the primitive cell, and ended within 0.03 Å of the higher symmetry of space group Cc."]}, "run_times": {"this_property": ["Our DFT code, r²SCAN single point (12 atoms, 45 k-points): 9 s on 4 vCPUs (AMD EPYC).", "Our DFT code, r²SCAN single point (12 atoms, 210 k-points): 10 s on 16 vCPUs (AMD EPYC).", "Our DFT code, HSE06 single point with band energies (12 atoms, 45 k-points, bands at 6 k-points): 77 s on 16 vCPUs (AMD EPYC).", "Our DFT code, r²SCAN single point with band energies (12 atoms, 112 k-points, bands at 4 k-points): 23 s on 4 vCPUs (AMD EPYC).", "Our DFT code, r²SCAN DFPT Γ-point phonons, permittivity and Born charges with their ground state (12 atoms, 45 k-points, 256-point k-mesh for the density and further k-points of its own for the field's response): 62 s on 16 vCPUs (AMD EPYC).", "Our DFT code, r²SCAN DFPT Γ-point phonons with their ground state (12 atoms, 200 k-points): 77 s on 16 vCPUs (AMD EPYC).", "pydefect, finite-size charge corrections, 18 runs: 2 to 3 s each on 4 vCPUs, summing to 51 s.", "Its runs, timed or not, include those on the perfect crystal, and the semilocal search for the defect's structures."]}}